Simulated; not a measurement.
{"formula": "Mg4Pd5In", "space_group": "P4/mmm", "property": "plasma frequency and Fermi velocity", "method": {"name": "r²SCAN", "program": "The DFT code and BoltzTraP2 26.3.1", "known_error": "In our tests on 28 metals, its plasma frequencies missed the measured ones by 13% in the median and were mostly too high, most of all in the magnets Fe and FeSn, at 1.7 and 2.6 times the measured."}, "notes": ["BoltzTraP2 interpolated the bands from 5766 irreducible k-points. The sums over the Fermi surface are at 300 K, without spin–orbit coupling. The plasma frequency is Drude's, unscreened. All electrons are taken to have one mean free path λ, which isn't calculated. Correlations that make electrons heavier are left out."], "values": {"plasma_frequency_eV": 6.94, "rms_fermi_velocity_1e5_m_per_s": 9.11, "resistivity_times_mean_free_path_1e-16_ohm_m2": 9.69, "lowest_plasma_frequency_eV": 6.77, "highest_plasma_frequency_eV": 7.03, "resistivity_times_mean_free_path_along_best_axis_1e-16_ohm_m2": 9.11, "resistivity_times_mean_free_path_along_worst_axis_1e-16_ohm_m2": 11.1}, "structure": {"cell": {"a": 3.176, "c": 15.933}, "sites": [["Mg", "2g", 0, 0, 0.0983], ["Mg", "2g", 0, 0, 0.2951], ["Pd", "1c", 0.5, 0.5, 0], ["Pd", "2h", 0.5, 0.5, 0.1959], ["Pd", "2h", 0.5, 0.5, 0.3947], ["In", "1b", 0, 0, 0.5]], "relaxed_in": "r²SCAN", "starting_structure": "a calculated one from the Alexandria database"}, "ground_state": {"method": "r²SCAN", "program": "dft", "energy_above_hull_meV_per_atom": 18, "magnetic_order": "none"}, "notes_on_the_results": {"notes": ["The plasma frequency is 7.03 eV in the ab plane and 6.77 along c, with a root mean square of 6.94. On their own k-mesh, these sums have 0.36 states per eV and atom at the Fermi level.", "The resistivity times λ is 9.11 × 10⁻¹⁶ Ω m² in the ab plane and 11.1 along c, with a harmonic mean of 9.69."]}, "run_times": {"this_property": ["r²SCAN single point with band energies (10 atoms, 288 k-points, bands at 63 k-points): 20 s on 4 vCPUs (AMD EPYC).", "r²SCAN single point with band energies, 15 runs (10 atoms, 288 k-points): from 10 s (bands at 144 k-points) to 34 s (bands at 1,153 k-points) on 16 vCPUs (AMD EPYC), summing to 5.2 min.", "BoltzTraP2, band interpolation and Boltzmann transport, 5 runs (10 atoms, 9 bands): from 15 s (330 irreducible k-points) to 49 s (2,079 irreducible k-points) on 4 vCPUs (AMD EPYC), summing to 2.1 min.", "BoltzTraP2, band interpolation and Boltzmann transport (10 atoms, 9 bands, 5,766 irreducible k-points): 3.3 min on 32 vCPUs (AMD EPYC).", "Together these used 3.3 vCPU-hours."]}}